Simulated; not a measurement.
{"formula": "Ni20Al3B6", "space_group": "Fm-3m", "property": "shifts of the vibrations at Γ with pressure", "method": {"name": "harmonic modes at Γ, from force constants by perturbation theory in r²SCAN, in cells with 2% less and more volume, with the shape and atoms relaxed", "program": "The DFT code, with our own scripts for the modes and their slopes", "known_error": "In our only test on a metal, Sb, the slope was nearly twice the measured one, while in 14 insulators without moments, half of 62 measured slopes, all under 10 cm⁻¹ per GPa, were met within 0.4."}, "notes": ["A Grüneisen parameter is −d ln ν/d ln V, and a slope is that times the frequency over the bulk modulus, both at zero pressure and 0 K.", "In our tests, two codes' Grüneisen parameters differed by up to 0.15 for lines above 170 cm⁻¹, and mostly by up to 0.4 for those from 90 to 150, and none under 90 was compared. For a line near 90 cm⁻¹ that pressure softens fast, they were −5.9 and −4.4.", "In our tests on 20 non-magnetic metals in r²SCAN, 1.5 times the k-points along each axis changed the highest line's Grüneisen parameter by 3% or less in 18, and by 10 and 14% in the other two.", "The k-points can move a metal's low modes far: in our tests a denser mesh raised one by half in one metal, and made a large imaginary one real in another."], "caution": "Some of these results are doubtful; see the notes after them.", "structure": {"cell": {"a": 10.381}, "sites": [["Ni", "32f", 0.3825, 0.3825, 0.3825], ["Ni", "48h", 0, 0.1691, 0.1691], ["Al", "4a", 0, 0, 0], ["Al", "8c", 0.25, 0.25, 0.25], ["B", "24e", 0.2741, 0, 0]], "relaxed_in": "r²SCAN", "starting_structure": "a calculated one from the Materials Project"}, "values": {"highest_mode_slope_cm-1_per_GPa": 4.2, "highest_mode_gruneisen_parameter": 1.7, "least_gruneisen_parameter_of_modes_from_50_cm-1": 1.28, "modes": [{"frequency_cm-1": 120, "symmetry": "T1g", "allowed_in": "neither Raman nor infrared", "gruneisen_parameter": 1.5, "slope_cm-1_per_GPa": 0.8, "kinetic_energy_and_motion": "Ni 98%"}, {"frequency_cm-1": 134, "symmetry": "T2g", "allowed_in": "Raman", "gruneisen_parameter": 1.4, "slope_cm-1_per_GPa": 0.8, "kinetic_energy_and_motion": "Ni 74%, Al 25%"}, {"frequency_cm-1": 137, "symmetry": "Eu", "allowed_in": "neither Raman nor infrared", "gruneisen_parameter": 1.5, "slope_cm-1_per_GPa": 0.8, "kinetic_energy_and_motion": "Ni 100%"}, {"frequency_cm-1": 149, "symmetry": "T1u", "allowed_in": "infrared", "gruneisen_parameter": 1.9, "slope_cm-1_per_GPa": 1.2, "kinetic_energy_and_motion": "Ni 75%, Al 24%"}, {"frequency_cm-1": 171, "symmetry": "T2u", "allowed_in": "neither Raman nor infrared", "gruneisen_parameter": 1.56, "slope_cm-1_per_GPa": 1.1, "kinetic_energy_and_motion": "Ni 100%"}, {"frequency_cm-1": 184, "symmetry": "T1u", "allowed_in": "infrared", "gruneisen_parameter": 1.62, "slope_cm-1_per_GPa": 1.2, "kinetic_energy_and_motion": "Ni 77%, Al 21%"}, {"frequency_cm-1": 186, "symmetry": "A2u", "allowed_in": "neither Raman nor infrared", "gruneisen_parameter": 1.28, "slope_cm-1_per_GPa": 1.0, "kinetic_energy_and_motion": "Ni 100%"}, {"frequency_cm-1": 188, "symmetry": "T1g", "allowed_in": "neither Raman nor infrared", "gruneisen_parameter": 2.08, "slope_cm-1_per_GPa": 1.6, "kinetic_energy_and_motion": "Ni 97%"}, {"frequency_cm-1": 189, "symmetry": "Eg", "allowed_in": "Raman", "gruneisen_parameter": 1.51, "slope_cm-1_per_GPa": 1.2, "kinetic_energy_and_motion": "Ni 91%"}, {"frequency_cm-1": 191, "symmetry": "A2g", "allowed_in": "neither Raman nor infrared", "gruneisen_parameter": 2.74, "slope_cm-1_per_GPa": 2.2, "kinetic_energy_and_motion": "Ni 100%"}, {"frequency_cm-1": 199, "symmetry": "T2g", "allowed_in": "Raman", "gruneisen_parameter": 1.7, "slope_cm-1_per_GPa": 1.4, "kinetic_energy_and_motion": "Ni 96%"}, {"frequency_cm-1": 212, "symmetry": "T2u", "allowed_in": "neither Raman nor infrared", "gruneisen_parameter": 2.17, "slope_cm-1_per_GPa": 1.9, "kinetic_energy_and_motion": "Ni 98%"}, {"frequency_cm-1": 219, "symmetry": "Eu", "allowed_in": "neither Raman nor infrared", "gruneisen_parameter": 2.2, "slope_cm-1_per_GPa": 2.0, "kinetic_energy_and_motion": "Ni 100%"}, {"frequency_cm-1": 232, "symmetry": "T1g", "allowed_in": "neither Raman nor infrared", "gruneisen_parameter": 1.76, "slope_cm-1_per_GPa": 1.7, "kinetic_energy_and_motion": "Ni 96%"}, {"frequency_cm-1": 232, "symmetry": "T1u", "allowed_in": "infrared", "gruneisen_parameter": 1.49, "slope_cm-1_per_GPa": 1.5, "kinetic_energy_and_motion": "Ni 71%, Al 24%"}, {"frequency_cm-1": 249, "symmetry": "A2u", "allowed_in": "neither Raman nor infrared", "gruneisen_parameter": 2.1, "slope_cm-1_per_GPa": 2.2, "kinetic_energy_and_motion": "Ni 100%"}, {"frequency_cm-1": 260, "symmetry": "T2g", "allowed_in": "Raman", "gruneisen_parameter": 1.85, "slope_cm-1_per_GPa": 2.0, "kinetic_energy_and_motion": "Ni 88%"}, {"frequency_cm-1": 269, "symmetry": "A1g", "allowed_in": "Raman", "gruneisen_parameter": 1.33, "slope_cm-1_per_GPa": 1.5, "kinetic_energy_and_motion": "Ni 98%"}, {"frequency_cm-1": 276, "symmetry": "T2u", "allowed_in": "neither Raman nor infrared", "gruneisen_parameter": 1.64, "slope_cm-1_per_GPa": 1.9, "kinetic_energy_and_motion": "Ni 94%"}, {"frequency_cm-1": 277, "symmetry": "Eg", "allowed_in": "Raman", "gruneisen_parameter": 1.93, "slope_cm-1_per_GPa": 2.2, "kinetic_energy_and_motion": "Ni 97%"}, {"frequency_cm-1": 281, "symmetry": "T1u", "allowed_in": "infrared", "gruneisen_parameter": 2.04, "slope_cm-1_per_GPa": 2.4, "kinetic_energy_and_motion": "Ni 95%"}, {"frequency_cm-1": 288, "symmetry": "T2g", "allowed_in": "Raman", "gruneisen_parameter": 2.21, "slope_cm-1_per_GPa": 2.7, "kinetic_energy_and_motion": "Ni 95%"}, {"frequency_cm-1": 303, "symmetry": "A1g", "allowed_in": "Raman", "gruneisen_parameter": 2.02, "slope_cm-1_per_GPa": 2.6, "kinetic_energy_and_motion": "Ni 99%"}, {"frequency_cm-1": 305, "symmetry": "T2g", "allowed_in": "Raman", "gruneisen_parameter": 2.0, "slope_cm-1_per_GPa": 2.6, "kinetic_energy_and_motion": "Al 55%, Ni 45%"}, {"frequency_cm-1": 316, "symmetry": "Eg", "allowed_in": "Raman", "gruneisen_parameter": 1.82, "slope_cm-1_per_GPa": 2.4, "kinetic_energy_and_motion": "Ni 99%"}, {"frequency_cm-1": 317, "symmetry": "T1u", "allowed_in": "infrared", "gruneisen_parameter": 2.01, "slope_cm-1_per_GPa": 2.7, "kinetic_energy_and_motion": "Ni 52%, Al 47%"}, {"frequency_cm-1": 341, "symmetry": "T1u", "allowed_in": "infrared", "gruneisen_parameter": 1.7, "slope_cm-1_per_GPa": 2.4, "kinetic_energy_and_motion": "Al 73%, Ni 26%"}, {"frequency_cm-1": 488, "symmetry": "Eg", "allowed_in": "Raman", "gruneisen_parameter": 1.85, "slope_cm-1_per_GPa": 3.8, "kinetic_energy_and_motion": "B 87%; stretches Ni–B"}, {"frequency_cm-1": 492, "symmetry": "T1u", "allowed_in": "infrared", "gruneisen_parameter": 1.83, "slope_cm-1_per_GPa": 3.8, "kinetic_energy_and_motion": "B 89%; stretches Ni–B"}, {"frequency_cm-1": 530, "symmetry": "T1g", "allowed_in": "neither Raman nor infrared", "gruneisen_parameter": 2.01, "slope_cm-1_per_GPa": 4.5, "kinetic_energy_and_motion": "B 91%; stretches Ni–B"}, {"frequency_cm-1": 536, "symmetry": "A1g", "allowed_in": "Raman", "gruneisen_parameter": 1.53, "slope_cm-1_per_GPa": 3.4, "kinetic_energy_and_motion": "B 98%; stretches Ni–B"}, {"frequency_cm-1": 557, "symmetry": "T2u", "allowed_in": "neither Raman nor infrared", "gruneisen_parameter": 1.87, "slope_cm-1_per_GPa": 4.4, "kinetic_energy_and_motion": "B 92%; stretches Ni–B"}, {"frequency_cm-1": 580, "symmetry": "T1u", "allowed_in": "infrared", "gruneisen_parameter": 1.68, "slope_cm-1_per_GPa": 4.1, "kinetic_energy_and_motion": "B 97%; stretches Ni–B"}, {"frequency_cm-1": 581, "symmetry": "T2g", "allowed_in": "Raman", "gruneisen_parameter": 1.7, "slope_cm-1_per_GPa": 4.2, "kinetic_energy_and_motion": "B 98%; stretches Ni–B"}], "bulk_modulus_GPa": 238}, "ground_state": {"method": "r²SCAN", "program": "dft", "energy_above_hull_meV_per_atom": 0, "magnetic_order": "none"}, "notes_on_the_results": {"notes": ["If it's really a metal, free electrons largely hide the infrared lines.", "A separate calculation of its harmonic spectrum, by frozen waves, found no imaginary mode at its own wavevectors."]}, "run_times": {"this_property": ["r²SCAN relaxation in a fixed cell, 3 runs (29 atoms, 7×7×7 k-mesh): from 20 s (3 steps) to 26 s (4 steps) on 16 vCPUs (AMD EPYC), summing to 71 s.", "r²SCAN DFPT Γ-point phonons with their ground state, 3 runs (29 atoms, 7×7×7 k-mesh): 2.4 to 2.9 h each on 16 vCPUs (AMD EPYC), summing to 8.1 h.", "Together these used 129 vCPU-hours."]}}